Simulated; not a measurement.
{"formula": "Ba2CaMnV2F14", "space_group": "C2/c", "property": "refractive index and optical absorption", "method": {"name": "r²SCAN+U by independent particles, moved to HSE06's gap, without excitons, local fields, phonons or spin–orbit coupling", "program": "dft", "known_error": "We have no test on magnets, and in our tests on 54 other crystals with direct gaps over 1.2 eV, it missed the refractive index measured below the gap by 3% on average."}, "notes": ["In a magnet one shift for all transitions is crude, and those within an ion's own shell, which colour many such crystals, are missing.", "The onsets share the error of HSE06's gap. In our tests on 44 magnetic insulators of 3d metals, HSE06 missed the measured gap, mostly an edge of absorption, by 0.7 eV on average, and was usually too wide.", "The remaining notes are on the crystal's structure and ground state.", "In our tests on five chlorides and bromides, the gap in r²SCAN with a U was up to 1.5 eV too narrow. We have tested no fluoride, whose gap may be several eV too narrow.", "r²SCAN+U can choose the wrong magnetic order, or give one to a crystal that really has none."], "caution": "Some of these results are doubtful; see the notes after them.", "structure": {"cell": {"a": 13.743, "b": 5.392, "c": 15.009, "beta": 91.88}, "sites": [["Ba", "8f", 0.1908, 0.4579, 0.1221], ["Ca", "4e", 0, 0.9458, 0.25], ["Mn", "4a", 0, 0, 0], ["V", "8f", 0.1207, 0.4983, 0.876], ["F", "8f", 0.009, 0.4003, 0.6562], ["F", "8f", 0.0567, 0.0968, 0.1235], ["F", "8f", 0.0867, 0.3182, 0.4855], ["F", "8f", 0.1253, 0.2223, 0.2981], ["F", "8f", 0.1292, 0.2045, 0.9522], ["F", "8f", 0.1611, 0.2806, 0.7754], ["F", "8f", 0.2476, 0.0528, 0.5881]], "relaxed_in": "r²SCAN+U (U = 1.7 eV on Mn and 1 eV on V)", "starting_structure": "a calculated one from the Materials Project"}, "values": {"refractive_index_at_long_wavelengths": 1.54, "electronic_permittivity": 2.36, "refractive_index_at_589_nm": 1.55, "refractive_index_at_589_nm_by_polarisation": {"at 18° from c": 1.54, "along b": 1.55, "at 20° from a": 1.56}, "birefringence_at_long_wavelengths": 0.016, "birefringence_at_589_nm": 0.017, "abbe_number": 69, "onset_of_direct_absorption_at_1_per_μm_eV": 3.79, "onset_above_band_gap_eV": 0.19, "onset_of_direct_absorption_at_10_per_μm_eV": 4.52, "direct_absorption_at_589_nm_per_μm": 0, "efficiency_of_an_ideal_solar_cell_0.5_μm_thick_by_direct_absorption_percent": 0.2}, "ground_state": {"method": "r²SCAN+U", "program": "dft", "energy_above_hull_meV_per_atom": 0, "magnetic_order": "antiferromagnetic"}, "notes_on_the_results": {"notes": ["Every transition is moved up by 1.73 eV, which makes the least direct gap 3.60 eV, as in HSE06. That is also its band gap.", "The transition across r²SCAN+U's least direct gap is forbidden or nearly so: its Kane energy 2|p|²/m is under 0.01 eV. No transition at that point up to 3.0 eV higher has a mean Kane energy of 1 eV.", "Some polarisation reaches 1 per μm at 3.78 eV, but from 4.62 to 5.71 eV none does, and only at 6.90 eV do they all. The first polarisation lies nearly perpendicular to the ac plane and the last at 37° from a, 58° apart. In between, the strongest absorption falls back to 0.00 per μm, at 4.01 eV.", "Up to 11 eV, the mean ε₂, smoothed by 0.1 eV, has peaks of 0.28 at 4.5 eV, 0.17 at 6.5 eV, 0.94 at 9.5 eV and 2.5 at 10.6 eV.", "A weaker band lies below the main absorption, and the onset at 1 per μm may be either's."]}, "run_times": {"this_property": ["HSE06 single point with band energies (80 atoms, 6 k-points, bands at 2 k-points, spin-polarised): 2.7 min on 32 vCPUs (AMD EPYC).", "r²SCAN+U single point with independent-particle optics (80 atoms, 48 k-points, 695 bands, k·p interpolation between the k-points, spin-polarised): 13 min on 16 vCPUs (AMD EPYC).", "r²SCAN+U single point with independent-particle optics (80 atoms, 48 k-points, 1 k-point for the optics, 232 empty bands, spin-polarised): 5.5 min on 32 vCPUs (AMD EPYC).", "Together these used 7.8 vCPU-hours."]}}